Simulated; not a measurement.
{"formula": "YScAu4Ga2", "space_group": "R-3m", "property": "optical response and colour of a metal", "method": {"name": "r²SCAN", "program": "dft", "known_error": "In our tests on 21 metals, its reflectance near 633 nm missed the measured one by 4 percentage points in the median, but by 19 to 28 in copper, TiN and AuAl₂, and in an earlier test by 38 in VN."}, "notes": ["The spectrum is that of independent particles, without local fields or spin–orbit coupling. The free electrons' damping isn't calculated, but taken as 0.1 eV. The transitions between bands are smeared by 0.1 eV, and their lifetimes, which would smooth peaks and dips, are left out.", "A reflectance is a flat surface's at normal incidence, and the colour is that of its mirror reflection in daylight. They and ε are means over polarisations. The film is free-standing and has that mean ε, and the sunlight is AM1.5G. The sphere is far smaller than the wavelength, and a value for a range is a mean over photon energy.", "r²SCAN puts the filled d bands of Au too high, so any transitions from them begin too low, in a true metal by some tenths of an eV.", "The lowest plasmon is taken as the first energy at which ε₁ rises through zero with an ε₂ under 2, or under 5 if that zero is sharp. The strongest peak of energy loss can lie far higher. Over 8 eV ε₁ often grazes zero, so the plasmon can be many eV wide, and another zero could have counted. Its energy hasn't been tested against measurement."], "values": {"unscreened_plasma_energy_of_free_electrons_eV": 5.73, "least_unscreened_plasma_energy_over_polarisations_eV": 5.4, "polarisation_of_plasmon_and_onset": "none, as they are those of the mean ε", "lowest_plasmon_eV": 12.51, "interband_onset_eV": null, "reflectance_percent": {"450 nm": 50, "550 nm": 62, "633 nm": 72, "650 nm": 73}, "permittivity_at_633_nm": {"ε1": -13, "ε2": 13}, "interband_ε2": {"0.5 eV": 60, "0.75 eV": 61, "1 eV": 45, "1.25 eV": 33, "1.5 eV": 25, "2 eV": 12, "3 eV": 8.9, "5 eV": 8.9}, "plasmonic_quality_−ε1/ε2_at_633_nm": 1.1, "colour_CIELAB": {"L*": 84, "a*": 2, "b*": 12, "C*": 12}, "sunlight_absorbed_by_an_opaque_piece_percent": 30, "daylight_through_a_10_nm_film_percent": 34, "width_of_hyperbolic_range_eV": 0.0, "absorption_of_a_small_sphere_in_water_um2_per_um3": {"400 to 700 nm": 24, "700 to 1350 nm": 3.2}, "mean_interband_ε2_from_800_to_2500_nm": 44}, "structure": {"cell": {"a": 4.645, "c": 24.135}, "sites": [["Y", "3a", 0, 0, 0], ["Sc", "3b", 0, 0, 0.5], ["Au", "6c", 0, 0, 0.1296], ["Au", "6c", 0, 0, 0.3864], ["Ga", "6c", 0, 0, 0.249]], "relaxed_in": "r²SCAN", "starting_structure": "a calculated one from the Alexandria database"}, "ground_state": {"method": "r²SCAN", "program": "dft", "energy_above_hull_meV_per_atom": 84, "magnetic_order": "none"}, "notes_on_the_results": {"notes": ["The free electrons' plasma energy is 5.73 eV (5.9 across c and 5.4 along c). The mean ε₁ first rises through zero at 4.12 eV, but with an ε₂ of 7.5 that is too damped to count as a plasmon. The lowest zero that is sharp, or has little loss, is the plasmon at 12.51 eV.", "The mean ε₂ of the transitions between bands is already over 1 at 0.3 eV, the lowest energy that is looked at, so no onset is given. A clear window, in which it stays under 1 just above the plasmon, is looked for only where the plasmon lies under 5 eV.", "At 633 nm, depending on the polarisation, it reflects 74% across c and 68% along c, a contrast of 6 points.", "The absorption of a small sphere of it in water has no strong, clear peak between 0.5 and 5 eV, but rises to 56 μm² per μm³ by 5 eV. The sphere's plasmon needs ε₁ near −3.5 and a small ε₂.", "From 3.46 eV to 4.49 eV, ε₁ is negative for one polarisation and positive for another, and that is the widest of several such stretches. But to count as hyperbolic it has to be larger in size than ε₂ in both, and no such range is 0.05 eV wide. Within that stretch it comes nearest at 4.19 eV, where ε is 0.70 + 8.1i across c and −0.59 + 6.5i along c."]}, "run_times": {"this_property": ["r²SCAN single point with independent-particle optics (8 atoms, 500 k-points, 118 bands, k·p interpolation between the k-points): 97 s on 4 vCPUs (AMD EPYC)."]}}